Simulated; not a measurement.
{"formula": "LiInW2O8", "space_group": "C2/c", "property": "refractive index and optical absorption", "method": {"name": "r²SCAN by independent particles, moved to HSE06's gap, without excitons, local fields, phonons or spin–orbit coupling", "program": "dft", "known_error": "In our tests on 54 crystals with direct gaps over 1.2 eV, it missed the refractive index measured below the gap by 3% on average, while Abbe numbers were about a quarter too high, and absorption near the edge was often only half the measured."}, "notes": ["If p, d or f levels of W form a band edge, spin–orbit coupling mixes them, which can brighten a weak or forbidden transition, though not one that parity forbids, and can shrink the spread between polarisations.", "The onsets share the error of HSE06's gap. In our tests on 35 oxides of early transition metals to which it gave over 4 eV, HSE06's gap was always wider than the measured one, mostly an edge of absorption, by 1.0 eV on average.", "Coordinates of k are in the reciprocal axes of the conventional cell.", "The remaining notes are on the crystal's structure and ground state.", "In a wide-gap oxide of Ti, V, Nb, Ta, Mo or W, the gap in r²SCAN is typically 0 to 15% below the measured edge of absorption, by our tests."], "structure": {"cell": {"a": 9.594, "b": 11.665, "c": 4.947, "beta": 90.96}, "sites": [["Li", "4e", 0, 0.1476, 0.25], ["In", "4e", 0, 0.6636, 0.25], ["W", "8f", 0.2421, 0.0899, 0.7474], ["O", "8f", 0.1288, 0.3175, 0.1038], ["O", "8f", 0.121, 0.1882, 0.5994], ["O", "8f", 0.1444, 0.4473, 0.5624], ["O", "8f", 0.1438, 0.0493, 0.0548]], "relaxed_in": "r²SCAN", "starting_structure": "a measured one from the Crystallography Open Database"}, "values": {"refractive_index_at_long_wavelengths": 2.13, "electronic_permittivity": 4.53, "refractive_index_at_589_nm": 2.19, "refractive_index_at_589_nm_by_polarisation": {"along b": 2.13, "at 32° from c": 2.2, "at 33° from a": 2.23}, "birefringence_at_long_wavelengths": 0.093, "birefringence_at_589_nm": 0.101, "abbe_number": 28, "onset_of_direct_absorption_at_1_per_μm_eV": 4.77, "onset_above_band_gap_eV": 0.15, "onset_of_direct_absorption_at_10_per_μm_eV": 5.12, "direct_absorption_at_589_nm_per_μm": 0, "efficiency_of_an_ideal_solar_cell_0.5_μm_thick_by_direct_absorption_percent": 0.0}, "ground_state": {"method": "r²SCAN", "program": "dft", "energy_above_hull_meV_per_atom": 0, "magnetic_order": "none"}, "notes_on_the_results": {"notes": ["Every transition is moved up by 1.05 eV, which makes the least direct gap 4.73 eV, as in HSE06. The band gap in HSE06 is 4.62 eV, and without phonons nothing is absorbed between the two.", "The transition across r²SCAN's least direct gap, at the zone-boundary point k = (0, 1, 0), is weak: its Kane energy 2|p|²/m is 0.65 eV, as a mean over polarisations. That is summed over the 2 transitions within about 0.03 eV of the lowest. The first transition at that point whose mean Kane energy is 1 eV or more lies 0.64 eV higher.", "Some polarisation reaches 1 per μm at 4.75 eV, and at 4.89 eV all of them do, a spread of 0.14 eV. The first polarisation lies along c and the last nearly perpendicular to the bc plane, 87° apart.", "Up to 12 eV, the mean ε₂, smoothed, has peaks of 7.9 at 6.6 eV, 4.0 at 9.7 eV and 4.5 at 11.2 eV."]}, "run_times": {"this_property": ["HSE06 single point with band energies (24 atoms, 24 k-points, bands at 4 k-points): 38 s on 16 vCPUs (AMD EPYC).", "r²SCAN single point with independent-particle optics, 2 runs (24 atoms, 64 k-points): 48 s (1 k-point for the optics, 59 empty bands) and 16 min (84 empty bands) on 4 vCPUs (AMD EPYC).", "Together these used 78 vCPU-minutes."]}}